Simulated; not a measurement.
{"formula": "Ba5Pt2O9", "space_group": "P321", "property": "point defect", "of": {"defect": "Pt vacancy", "site": ["Pt", "2d", "1/3", "2/3", 0.9001]}, "method": {"name": "HSE06 supercell at one k-point, with the atoms held where r²SCAN left them after a search in PBEsol, and corrected for its size", "program": "VASP 6.6.1, with our DFT code for the band gap and the permittivities, and pydefect 0.10.1 for the correction"}, "notes": ["At a charge of −2 or above, the vacancy's holes can bond the anions around it in many ways. So further starting structures brought those anions together, or moved one towards the empty site. The most promising new structures, if any, were also relaxed in r²SCAN, and count where it finds them clearly lower. A still lower one isn't ruled out.", "Only the nearest neighbours are listed, so longer bonds may be left out.", "In such a compound of Pt, HSE06's gap may be too wide as well as too narrow, and the levels' depths err with it.", "The remaining notes are on the crystal's structure and ground state.", "In our tests on compounds of Rh, Ir, Pd, Pt or Au with oxygen or a halogen, the gap in r²SCAN was typically 30 to 50% narrower than HSE06's, which may itself be too wide.", "With spin–orbit coupling a gap in r²SCAN is usually too narrow, so it needn't be nearer the real one than the gap without."], "caution": "Some of these results are doubtful; see the notes after them.", "values": {"host_band_gap_eV": 3.67, "stable_charges": [1, -1, -3, -4], "transition_levels": [{"charges": "+1/-1", "above_valence_band_eV": 0.78, "below_conduction_band_eV": 2.9}, {"charges": "-1/-3", "above_valence_band_eV": 0.96, "below_conduction_band_eV": 2.72}, {"charges": "-3/-4", "above_valence_band_eV": 1.48, "below_conduction_band_eV": 2.2}]}, "structure": {"cell": {"a": 10.188, "c": 8.926}, "sites": [["Ba", "1a", 0, 0, 0], ["Ba", "2d", "1/3", "2/3", 0.2466], ["Ba", "3e", 0.6339, 0, 0], ["Ba", "3f", 0.6697, 0, 0.5], ["Ba", "6g", 0.0313, 0.3347, 0.7361], ["Pt", "2c", 0, 0, 0.3458], ["Pt", "2d", "1/3", "2/3", 0.5912], ["Pt", "2d", "1/3", "2/3", 0.9001], ["O", "3f", 0.1484, 0, 0.5], ["O", "6g", 0.0069, 0.8329, 0.2215], ["O", "6g", 0.1718, 0.6497, 0.7458], ["O", "6g", 0.1754, 0.4897, 0.0251], ["O", "6g", 0.1764, 0.4938, 0.4664]], "relaxed_in": "r²SCAN", "starting_structure": "a calculated one from the Materials Project"}, "ground_state": {"method": "r²SCAN", "program": "our DFT code", "energy_above_hull_meV_per_atom": 0, "magnetic_order": "none"}, "notes_on_the_results": {"notes": ["Charges from +4 to −4 were calculated, in a supercell of 96 atoms whose images lie 10.2 Å apart. There, at one mean-value k-point, away from Γ, VASP relaxed 56 defect structures with PBEsol, and then, with r²SCAN, the best at each charge that the defect held. A relaxation stops, often at its first step in the second functional, once it is predicted to gain under 4 meV more in the first or 8 meV in the second, and that gain is counted. One that runs out of steps may have up to 50 meV left. The size correction (after Kumagai and Oba) uses a static permittivity of 16.1 to 19.2 by axis. Of three sites it is on the one that is lowest at a charge of −4, by 0.36 and 1.27 eV in PBEsol. Its other charges were started only there, and on another site its levels may differ.", "VASP then ran HSE06 on seven of the defect's structures and on the perfect cell, with the atoms held. Those are the states that were stable in r²SCAN or might become so, and the hybrid hasn't tested any other charge. The valence-band top is the perfect cell's highest level, moved by r²SCAN's step from its k-point to the true top, and the gap of 3.7 eV is HSE06's by our DFT code. These values leave out spin–orbit coupling, which narrows the ground state's gap by 0.12 eV.", "As the Fermi level rises through the gap, the defect's charge goes from +1 to −1, then −3, then −4. (+1/−1) lies 0.78 eV above the valence-band top and 2.90 eV below the conduction-band bottom. It takes more than one electron at once (negative U), and there the charge 0 lies 0.34 eV higher. (−1/−3) lies 0.96 eV above the valence-band top and 2.72 eV below the conduction-band bottom. It takes more than one electron at once (negative U), and there the charge −2 lies 0.14 eV higher. (−3/−4) lies 1.48 eV above the valence-band top and 2.20 eV below the conduction-band bottom.", "Counting from the valence-band top, the study from r²SCAN's energies, in the same gap, has (+1/0) at 0.68 eV; (0/−1) at 0.73 eV; (−1/−3) at 0.89 eV; (−3/−4) at 1.73 eV.", "At a charge of −4, its 6 nearest O (at first 2.05 to 2.09 Å away) move about 0.35 Å outwards. At a charge of −3, with one unpaired electron and 63% of the atoms' spin on one Pt and one O, its 6 nearest O (at first 2.05 to 2.09 Å away) move about 0.3 Å outwards. At a charge of −1, with one unpaired electron and 82% of the atoms' spin on one Pt and two O, one O atom nearby moves 1.2 Å, and then has 1 O at 1.50 Å. At a charge of +1, with one unpaired electron and 67% of the atoms' spin on one Pt and one O, one O atom nearby moves 2.1 Å, into the empty site, and then has 2 O at 1.51 Å.", "At a charge of +1, HSE06 leaves a force of 1.0 eV/Å, net of any in the perfect cell, on an atom, so that state might gain up to some tenths of an eV by relaxing.", "The remaining notes are on the crystal's structure and ground state.", "The ground state's band edges weren't searched for again with spin–orbit coupling, so its gap with that may be too wide."], "on_the_method": {"known_error": "This sort of defect wasn't checked systematically, but donors' levels deeper than 0.1 eV were 0.3 eV from measured ones on average, and anion vacancies' 0.5 eV."}}, "run_times": {"this_property": ["Our DFT code, r²SCAN single point (48 atoms, 18 k-points): 55 s on 4 vCPUs (AMD EPYC).", "Our DFT code, HSE06 single point with band energies (48 atoms, 18 k-points, bands at 1 k-point): 6.2 min on 32 vCPUs (AMD EPYC).", "Our DFT code, r²SCAN single point with band energies (48 atoms, 36 k-points, bands at 4 k-points): 20 s on 16 vCPUs (AMD EPYC).", "Our DFT code, r²SCAN DFPT Γ-point phonons, permittivity and Born charges with their ground state (48 atoms, 3×3×3 k-mesh, further k-points of its own for the field's response): 7.3 min on 16 vCPUs (AMD EPYC).", "pydefect, finite-size charge corrections, 63 runs: 2 to 7 s each on 4 vCPUs, summing to 2.6 min.", "Its runs, timed or not, include those on the perfect crystal, and the semilocal search for the defect's structures."]}}